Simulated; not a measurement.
{"formula": "Li4FeAlO6", "space_group": "C2", "property": "effective masses", "method": {"name": "r²SCAN+U without spin–orbit coupling or phonons, as the bare bands' conductivity masses, averaged over each edge's carriers at 300 K", "program": "The DFT code and BoltzTraP2 26.3.1"}, "notes": ["A carrier's mass is the harmonic mean over directions.", "The distance to the next band is the least at one k-point, among the states within 0.1 eV of the edge.", "The moments are held in their order, which a real crystal may have lost at 300 K. Another order, even of nearly the same energy, can halve or double a heavy mass.", "These masses can depend strongly on the U, and with the same U two codes differed by a quarter in one of our tests. Real carriers in such a crystal may hop as small polarons, which are left out.", "The remaining notes are on the crystal's structure and ground state.", "In our tests on oxides, the gap in r²SCAN with a U missed measured ones by 0.5 eV on average, and was about as often too wide as too narrow.", "r²SCAN+U can choose the wrong magnetic order, or give one to a crystal that really has none."], "caution": "Some of these results are doubtful; see the notes after them.", "structure": {"cell": {"a": 4.883, "b": 8.449, "c": 4.984, "beta": 109.3}, "sites": [["Li", "2a", 0, 0, 0], ["Li", "2a", 0, 0.3216, 0], ["Li", "2a", 0, 0.6757, 0], ["Li", "2b", 0, 0.1634, 0.5], ["Fe", "2b", 0, 0.831, 0.5], ["Al", "2b", 0, 0.4969, 0.5], ["O", "4c", 0.2146, 0.6653, 0.7254], ["O", "4c", 0.242, 0.8424, 0.2791], ["O", "4c", 0.2491, 0.4816, 0.2774]], "relaxed_in": "r²SCAN+U (U = 2.5 eV on Fe)", "starting_structure": "a calculated one from the Open Quantum Materials Database"}, "values": {"electron_mass_mₑ": 10, "electron_masses_by_direction_mₑ": {"along b": 7.1, "at 2° from a": 9.4, "at 2° from the normal to the ab plane": 22}, "electron_density_of_states_mass_mₑ": 17, "effective_density_of_conduction_states_at_300_K_per_cm3": 1.8e+21, "distance_to_the_next_conduction_band_of_its_spin_eV": 0.03, "hole_mass_mₑ": 2.3, "hole_masses_by_direction_mₑ": {"at 2° from [101]": 1.4, "along b": 3.4, "at 4° from [10−1]": 3.8}, "hole_density_of_states_mass_mₑ": 2.8, "effective_density_of_valence_states_at_300_K_per_cm3": 1.2e+20, "distance_to_the_next_valence_band_of_its_spin_eV": 0.0}, "ground_state": {"method": "r²SCAN+U", "program": "dft", "energy_above_hull_meV_per_atom": 0, "magnetic_order": "antiferromagnetic", "kind_of_order_is_decided_in_this_method": false}, "notes_on_the_results": {"notes": ["The magnetic cell is twice as large as the crystal's primitive cell. That folds the bands, so the next band can be the same one, brought from another wavevector.", "The remaining notes are on the crystal's structure and ground state.", "The magnetic order is undecided, since the lowest states are too close to rank with confidence.", "The gap depends on the order: in r²SCAN+U and on the same k-points, another state, with a net moment of 3.0 μB per formula unit, has a gap that is 0.28 eV narrower."], "on_the_method": {"known_error": "We have no test on magnets or on bands as narrow as its electrons', whose masses depend strongly on the functional and the U, and whose real carriers often hop as small polarons."}}, "run_times": {"this_property": ["r²SCAN+U single point with band energies, 6 runs (24 atoms, 256 k-points, spin-polarised): from 11 s (bands at 1 k-point) to 93 s (bands at 320 k-points) on 16 vCPUs, summing to 6.3 min.", "BoltzTraP2, band interpolation and Boltzmann transport (24 atoms, 16 bands, 592 irreducible k-points): 15 s on 4 vCPUs (AMD EPYC).", "Together these used 1.7 vCPU-hours."]}}